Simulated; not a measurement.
{"formula": "Ba2ZrTiN4", "space_group": "P4mm", "property": "Seebeck coefficient against doping and temperature", "of": {"carriers": "holes"}, "method": {"name": "Boltzmann equation at a constant relaxation time, on HSE06's bands with spin–orbit coupling, as our own script fitted them to its levels and r²SCAN's", "program": "The DFT code and BoltzTraP2 26.3.1", "known_error": "In our only tests with gaps over 1 eV in r²SCAN, on three oxides and TiCoSb, whose gaps reach 2.2 eV, it fell short of all 14 measured coefficients, typically by a third. Our checks add no k-points between the lines that a note describes, so a value can occasionally be off by several times what they show, above all where many bands cross near an edge, as in a supercell."}, "notes": ["Each mass is that of one parabolic band with as many holes and the same conductivity or Seebeck coefficient.", "While one sign of carrier conducts, the coefficient depends on how the relaxation time changes with energy, and not on its length. The second set of values has scattering in proportion to the density of states, which in doped crystals missed measurements by more, nearly always falling short, and sometimes had the wrong sign.", "Doping only moves the Fermi level in the static crystal's bands, which is crude at 10²¹ per cm³. Phonon drag and polarons are left out, and whether the crystal can be so doped or so heated isn't calculated.", "The remaining notes are on the crystal's structure and ground state.", "The gap in r²SCAN is typically 20 to 30% too narrow, by our tests."], "caution": "Some of these results are doubtful; see the notes after them.", "values": {"net_doping_per_cm3": [1e+18, 1e+19, 1e+20, 1e+21], "seebeck_coefficient_microvolt_per_K": {"300 K": [536, 340, 165, 95], "600 K": [683, 486, 298, 150], "900 K": [759, 561, 366, 188]}, "seebeck_coefficient_with_scattering_by_density_of_states_microvolt_per_K": {"300 K": [486, 289, 102, 32], "600 K": [579, 382, 191, 73], "900 K": [655, 458, 265, 117]}, "seebeck_coefficient_by_axis_microvolt_per_K": {"a": {"300 K": [536, 340, 165, 95], "600 K": [682, 485, 298, 150], "900 K": [759, 561, 366, 188]}, "c": {"300 K": [null, null, null, null], "600 K": [null, null, null, null], "900 K": [null, null, null, null]}}, "conductivity_over_relaxation_time_1e18_per_ohm_m_s": {"300 K": [0.038, 0.37, 3.4, 30], "600 K": [0.032, 0.32, 3.1, 29], "900 K": [0.029, 0.29, 2.9, 27]}, "conductivity_over_relaxation_time_by_axis_1e18_per_ohm_m_s": {"a": {"300 K": [0.056, 0.56, 5.1, 44], "600 K": [0.048, 0.47, 4.6, 43], "900 K": [0.043, 0.43, 4.3, 41]}, "c": {"300 K": [null, null, null, null], "600 K": [null, null, null, null], "900 K": [null, null, null, null]}}, "undoped_seebeck_coefficient_microvolt_per_K": {"900 K": -427}, "undoped_seebeck_coefficient_with_scattering_by_density_of_states_microvolt_per_K": {"900 K": -984}, "undoped_seebeck_coefficient_by_axis_microvolt_per_K": {"a": {"900 K": -430}, "c": {"900 K": null}}, "undoped_conductivity_over_relaxation_time_1e18_per_ohm_m_s": {"900 K": 0.00012}, "undoped_conductivity_over_relaxation_time_by_axis_1e18_per_ohm_m_s": {"a": {"900 K": 0.00018}, "c": {"900 K": null}}, "undoped_carriers_of_each_sign_per_cm3": {"900 K": 1200000000000000.0}, "fermi_level_below_the_valence_band_top_eV": {"300 K": [-0.1, -0.04, 0.04, 0.17], "600 K": [-0.26, -0.14, -0.02, 0.15], "900 K": [-0.46, -0.28, -0.1, 0.11]}, "conductivity_mass_in_electron_masses": {"300 K": [0.75, 0.76, 0.82, 0.95], "600 K": [0.88, 0.89, 0.91, 0.98], "900 K": [0.97, 0.97, 0.98, 1.0]}, "seebeck_mass_in_electron_masses": {"300 K": [1.4, 1.4, 1.5, 3.4], "600 K": [2.2, 2.2, 2.3, 3.0], "900 K": [2.6, 2.6, 2.7, 2.9]}, "highest_power_factor_over_relaxation_time_1e10_W_per_m_K2_s": {"300 K": 27, "600 K": 64, "900 K": 96}, "doping_at_that_power_factor_per_cm3": {"300 K": 1e+21, "600 K": 1e+21, "900 K": 1e+21}, "seebeck_coefficient_at_that_power_factor_microvolt_per_K": {"300 K": 95, "600 K": 150, "900 K": 188}, "with_a_coefficient_of_at_least_100_microvolt_per_K": {"highest_power_factor_over_relaxation_time_1e10_W_per_m_K2_s": {"300 K": 26}, "doping_at_that_power_factor_per_cm3": {"300 K": 9e+20}, "seebeck_coefficient_at_that_power_factor_microvolt_per_K": {"300 K": 100}}, "gap_of_these_bands_eV": 1.86}, "structure": {"cell": {"a": 4.066, "c": 8.283}, "sites": [["Ba", "1a", 0, 0, 0], ["Ba", "1b", 0.5, 0.5, 0.3191], ["Zr", "1a", 0, 0, 0.5948], ["Ti", "1b", 0.5, 0.5, 0.7635], ["N", "1a", 0, 0, 0.3531], ["N", "1b", 0.5, 0.5, 0.9816], ["N", "2c", 0.5, 0, 0.6924]], "relaxed_in": "r²SCAN", "starting_structure": "a calculated one from the Open Quantum Materials Database"}, "ground_state": {"method": "r²SCAN", "program": "dft", "energy_above_hull_meV_per_atom": 8, "magnetic_order": "none"}, "notes_on_the_results": {"notes": ["The bands are r²SCAN's, corrected by a fit to HSE06's own levels at 42 k-points. Near the edges the fit misses a point that is left out of it by about 2 meV, on average.", "The bands have a gap of 1.86 eV, against a gap of 1.14 eV in r²SCAN with spin–orbit coupling.", "Within 0.3 eV of their top, the valence bands have maxima at Z (one valley), at A (one valley, 0.12 eV lower), at Z (one valley, 0.12 eV lower) and at A (one valley, 0.15 eV lower). Valleys with a barrier of under 15 meV between them count as one. Where two bands cross, the interpolation can make the crossing look like a valley.", "The sums count the calculated bands' states within 1.2 eV of the band edges, with BoltzTraP2's limit on the Fermi function's argument (fd._FD_XMAX) set to 60. For the second set, our script finds the mean squared velocity at each energy in bins of 0.005 meV, on up to eight randomly shifted k-meshes.", "BoltzTraP2 interpolated the bands from 375 k-points that symmetry leaves distinct, and misses further points near the edges by about 1 meV. The crystal's lattice planes lie up to 8.3 Å apart, so each k-point near a band edge was put on a line of 12 across the zone, at right angles to those planes. As a check, the sums were repeated with lines of half as many, and with a Fourier series that is smoother from one line to the next, each time with other random shifts. That changes the given tables of Seebeck coefficients and conductivities by 5% or less, with a coefficient's size taken as at least 86 μV/K and at most 500. Any that it changes by over 5%, or doesn't give, is null, as is an axis's coefficient wherever its conductivity is. So is any mass or power factor that rests on one, or itself changes by over 10%, or whose best doping isn't settled. The values along an axis are null wherever it conducts under 2% as well as the best, since the fit's errors of a few meV can exceed the bands' own dispersion along it.", "The undoped values hang on the gap, and the coefficient above all on the assumption that electrons and holes have the same relaxation time. At 900 K they hold only for a perfect crystal, since a real one's defects can outnumber so few carriers. At 300 and 600 K so few carriers cross the gap that they aren't given.", "The values without an axis are for grains of all orientations side by side. It can conduct under 5% as well along c as it does at best, so the coefficient there is of little use.", "The highest power factor is sought among the dopings of 10¹⁷ to 10²¹ per cm³ that give the coefficient the carriers' own sign, and leave the Fermi level within 0.5 eV of the gap. At 300, 600 and 900 K it is still rising at one of those limits. At 300 K its coefficient is under 100 μV/K in size, so the carriers' own conduction of heat would leave a poor thermoelectric."]}, "run_times": {"this_property": ["r²SCAN+SOC single point with band energies, 3 runs (8 atoms, 64 k-points): from 5 s (bands at 40 k-points) to 11 s (bands at 114 k-points) on 16 vCPUs (AMD EPYC), summing to 24 s.", "r²SCAN+SOC single point with band energies, 2 runs (8 atoms, 64 k-points): 34 s (bands at 12 k-points) and 45 s (bands at 14 k-points) on 4 vCPUs (Intel Xeon).", "Gaussian-process model of a hybrid's correction to the bands, 3 runs: 1 to 2 s each on 4 vCPUs (AMD EPYC), summing to 5 s.", "HSE06+SOC single point with band energies, 2 runs (8 atoms, 75 k-points, light settings): 44 s (bands at 12 k-points) and 68 s (bands at 18 k-points) on 16 vCPUs.", "r²SCAN+SOC single point with band energies (8 atoms, 64 k-points, bands at 166 k-points): 28 s on 16 vCPUs (Intel Xeon).", "BoltzTraP2, band interpolation and Boltzmann transport, 3 runs (8 atoms, 14 bands): from 20 s (247 irreducible k-points) to 25 s (375 irreducible k-points) on 4 vCPUs (AMD EPYC), summing to 66 s.", "BoltzTraP2, band interpolation and search for valleys (8 atoms, 14 bands, 215 irreducible k-points): 3 s on 4 vCPUs (AMD EPYC).", "Together these used 54 vCPU-minutes."]}}